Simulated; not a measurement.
{"formula": "Ba4ScWReO12", "space_group": "R3m", "property": "spin–orbit splittings at the band edges", "method": {"name": "r²SCAN with spin–orbit coupling", "program": "dft", "known_error": "In our tests on 11 semiconductors with no atom heavier than tellurium, r²SCAN's split-off energies were typically 5% under the measured ones (in Carrier and Wei, arXiv:cond-mat/0403409), while its gaps are usually too narrow, and its spin splittings have had only one test against measurement (Sakano et al., arXiv:1205.3005)."}, "notes": ["The bands, and so the gap, were made self-consistent with spin–orbit coupling, with no atom moved.", "Coordinates of k are in the reciprocal axes of the conventional cell.", "The remaining notes are on the crystal's structure and ground state.", "The gap in r²SCAN is typically 20 to 30% too narrow, by our tests."], "values": {"r²SCAN_gap_without_the_coupling_eV": 2.31, "r²SCAN_gap_with_the_coupling_eV": 2.25, "valence_top_at": "Γ", "conduction_bottom_at": "near k = (0.46, 0, 1.33)", "valence_spin_splitting_meV": 0, "valence_spin_splitting_coefficient_α_eV_Å": "under 0.05", "conduction_spin_splitting_meV": 19, "conduction_spin_splitting_coefficient_α_eV_Å": 0.09}, "structure": {"cell": {"a": 5.762, "c": 27.942}, "sites": [["Ba", "3a", 0, 0, 0], ["Ba", "3a", 0, 0, 0.155], ["Ba", "3a", 0, 0, 0.4201], ["Ba", "3a", 0, 0, 0.5817], ["Sc", "3a", 0, 0, 0.2913], ["W", "3a", 0, 0, 0.7109], ["Re", "3a", 0, 0, 0.8697], ["O", "9b", 0.1565, 0.8435, 0.9124], ["O", "9b", 0.1591, 0.8409, 0.744], ["O", "9b", 0.1733, 0.8267, 0.3319], ["O", "9b", 0.1781, 0.8219, 0.5027]], "relaxed_in": "r²SCAN", "starting_structure": "a calculated one from the Materials Project"}, "ground_state": {"method": "r²SCAN", "program": "dft", "energy_above_hull_meV_per_atom": 0, "magnetic_order": "none"}, "notes_on_the_results": {"notes": ["Without the coupling, neither edge is a threefold level that lies clear of the other bands, so no split-off energy is given.", "Spins at the valence edge: the band's two branches lie within 1 meV of each other. Near Γ they have no splitting that is linear in k, or one with a coefficient under 0.05 eV Å.", "Spins at the conduction edge: the band's two branches lie 19 meV apart. The edge lies 0.159 Å⁻¹ from the zone-boundary point k = (0, 0.5, 1), where time reversal makes them meet, and 10 meV lower than the band there. Near that point they part by 2αk, with a linear coefficient α of 0.09 eV Å roughly across [1 3 1] and next to nothing along it. The spins mix Rashba's pattern with Dresselhaus's. Their component along any one axis makes up at most 57% of their squared length, with each direction of k weighted by its splitting squared. The points that are equivalent to it, or nearly, have other axes, and over them all the share is 34%. Rashba's pattern makes up 68% of the spins' squared length, with the same weights."]}, "run_times": {"this_property": ["r²SCAN+SOC single point with band energies (19 atoms, 32 k-points, with a search for the band edges over many further k-points): 48 s on 16 vCPUs (Intel Xeon)."]}}